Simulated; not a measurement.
{"formula": "Li2MgSnS4", "space_group": "I-4", "property": "orbital make-up of the electronic states", "method": {"name": "r²SCAN, with Löwdin's projections of the states", "program": "our DFT code", "known_error": "In our tests on 61 crystals, our DFT code and VASP agreed within 0.05 eV on a centre and 1 point on a share nine times in ten, but another choice of orbitals often changes a share by 10 to 60% of itself, and typically moves a centre by 0.1 eV, or by 0.3 for an early metal's d and 0.7 for a metal's p."}, "notes": ["Our DFT code projects the states on free atoms' orbitals, made orthogonal by Löwdin's method, and our own script averages over energy, so counts and shares are approximate.", "A shell's centre is the mean energy of the middle 80% of its filled states, over all its element's atoms, and its marks are the means around their 10% and 90% points. Its count includes its share of the bonds, so a formally empty shell has one too.", "Energies are from the valence-band top, and states are counted down to −17 eV. A shell may have gaps between its marks, so its centre is a mean and needn't be a level. Weight in a distant band can pull a mark far out, and the centre too.", "The shares of the highest filled and the lowest empty state are means over any states that are degenerate with them. Those within 0.3 eV can differ, since a flatter band nearby can outweigh that state.", "The rest of the states lies in shells that aren't named, such as most elements' outer s, or in no orbital, as between the atoms. At the lowest empty state it is so large that the named shells are a poor description. Most metals' empty p shells aren't projected on, so their neighbours' counts and shares take in part of that weight.", "These states are calculated without spin–orbit coupling, which would split Sn 5p.", "The remaining notes are on the crystal's structure and ground state.", "The gap in r²SCAN is typically 20 to 30% too narrow, by our tests."], "values": {"filled_shells": {"Sn 5s": {"electrons_per_atom": 1.1, "centre_eV": -7.59, "lower_mark_eV": -12.3, "upper_mark_eV": -5.7}, "Sn 5p": {"electrons_per_atom": 2.0, "centre_eV": null, "lower_mark_eV": null, "upper_mark_eV": -1.9}, "S 3p": {"electrons_per_atom": 5.0, "centre_eV": -1.37, "lower_mark_eV": -3.4, "upper_mark_eV": -0.3}}, "shares_within_0.3_eV_of_the_valence_band_top_percent": {"S 3p": 98, "the rest": 2}, "shares_within_0.3_eV_of_the_conduction_band_bottom_percent": {"S 3p": 44, "Sn 5s": 31, "the rest": 24}, "shares_of_the_highest_filled_state_percent": {"S 3p": 98, "the rest": 2}, "shares_of_the_lowest_empty_state_percent": {"S 3p": 34, "Sn 5s": 24, "the rest": 42}}, "structure": {"cell": {"a": 5.679, "c": 11.053}, "sites": [["Li", "2a", 0, 0, 0], ["Li", "2c", 0, 0.5, 0.25], ["Mg", "2b", 0, 0, 0.5], ["Sn", "2d", 0, 0.5, 0.75], ["S", "8g", 0.2439, 0.2535, 0.8751]], "relaxed_in": "r²SCAN", "starting_structure": "a calculated one, made by putting other elements into a structure from the Materials Project or the Crystallography Open Database and relaxing it with the learned potential PET-OMat"}, "ground_state": {"method": "r²SCAN", "program": "our DFT code", "energy_above_hull_meV_per_atom": 0, "magnetic_order": "none"}, "notes_on_the_results": {"notes": ["Part of Sn 5p lies far down, among the s bands, which pull its lower mark down to −11.4 eV, and can pull its centre too, which comes out at −4.91 eV, so neither is given as a value."]}, "run_times": {"this_property": ["Our DFT code, r²SCAN single point with density of states (8 atoms, 5×5×5 k-mesh, 11×11×11 k-mesh for the density of states): 11 s on 16 vCPUs (AMD EPYC)."]}}